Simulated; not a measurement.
{"title": "The residual resistivity of Mo (bcc) with Ge on sites of Mo, 3.0 for each 100 of all its sites", "composition, at.%": {"Mo": 97.0, "Ge": 3.0}, "the perfect crystal": "Mo (bcc), Im-3m (229)", "series": ["The residual resistivity of Mo (bcc) with Ge on sites of Mo", "The residual resistivity of Mo (bcc) with defects, about 3 for each 100 of all the crystal's sites", "The residual resistivity of metals with Ge on sites of the host, about 3 for each 100 of all the crystal's sites"], "method": "The Kubo–Greenwood formula, summed by our own script on the levels and velocities of plane-wave PAW DFT in VASP 6.6.1, in r²SCAN, PBEsol and LDA, all on structures that PBEsol relaxed at 400 eV on 2×2×2 k-points. Each method has one self-consistent run on each cell, on 8 other inequivalent k-points, at 400 eV, with a Gaussian smearing of 0.1 eV and the PBE PAW datasets Ge and Mo. The runs have no spin, and no moments were tried. A periodic cell conducts perfectly by itself, so each one's conductivity, as a mean over directions, was summed with an added scattering rate η of 0.1 to 0.5 eV (a Lorentzian's half width), and fitted to 1/(ρ + aη) + cη. The result is the cells' mean ρ, and the extrapolation is our own. The atoms are at rest, so it leaves out phonons, as well as grain boundaries, surfaces, spin–orbit coupling and localisation beyond the cell.", "structures found by": "Three supercells of different shapes each had 200 Mo sites. In each, 6 random Mo atoms were replaced by Ge. Each cell was shaken and relaxed on the learned potential PET-MAD, and PBEsol then relaxed its atoms and its cell. The disorder is frozen in, and wasn't annealed. We didn't calculate whether the crystal would hold so much, or would hold it in this form, so a real film may instead have other defects, clusters or a second phase.", "our tests": "We compared about 680 of our results with about 3 defects for each 100 sites, in PBEsol, with the dilute limit by another method and program, which they needn't match exactly. In hosts with ample carriers, about 530 defects with no spin gave a median of 0.99 times that limit, with four fifths between 0.78 and 1.22 times, and all between 0.3 and 2.5. Another 70 weak scatterers, whose limit is under 5 µΩ·cm, gave 0.8 to 2.3 times, and 34 that were run with spin 0.2 to 1.9. In semimetals and other hosts with few carriers, 46 gave 0.1 to 3.3 times. That leaves out the cases that we call unresolved and ten whose guests lay in another place, and no larger amount was compared. The functionals share these errors, so their spread is no bound on them.", "lab check": "This method narrowly passed its lab check on crystals. r²SCAN (or PBEsol, for three with moments) was off by a factor of 1.32 on average, where our limit for passing is 1.35, against the measured residual resistivities of 21 crystals with 2 to 26% of vacancies or solutes. It gave 0.6 to 1.3 times the measured value, but 3.5 times for one nitride whose perfect crystal is unstable. It put in the right order all ten pairs that differ only in amount, and whose measured values differ by over 20%. None had interstitials or exchanged atoms, and none was of NiAl, TiN, Ru, Mo, Rh or Ir.", "results": {"r²SCAN": {"the residual resistivity, in µΩ·cm": 21.9, "the same from each cell alone, µΩ·cm": [24.0, 20.5, 21.3], "the same from η of 0.2 to 0.6 eV, µΩ·cm": 23.8, "the same for the perfect crystal, which should give zero, µΩ·cm": 0.1, "states at the Fermi level, per eV and atom": 0.52, "the perfect crystal's states there": 0.52}, "PBEsol": {"the residual resistivity, in µΩ·cm": 21.1, "the same from each cell alone, µΩ·cm": [23.8, 19.4, 20.2], "the same from η of 0.2 to 0.6 eV, µΩ·cm": 22.9, "the same for the perfect crystal, which should give zero, µΩ·cm": 0.1, "states at the Fermi level, per eV and atom": 0.56, "the perfect crystal's states there": 0.57}, "LDA": {"the residual resistivity, in µΩ·cm": 20.8, "the same from each cell alone, µΩ·cm": [23.5, 19.0, 20.0], "the same from η of 0.2 to 0.6 eV, µΩ·cm": 22.6, "the same for the perfect crystal, which should give zero, µΩ·cm": 0.1, "states at the Fermi level, per eV and atom": 0.57, "the perfect crystal's states there": 0.57}}, "the methods' range, as % of their mean": 5, "the resistivity over the number of defects for each 100 of all the sites, µΩ·cm": {"r²SCAN": 7.3, "PBEsol": 7.0, "LDA": 6.9}, "each element's rough share of the states at the Fermi level within the atoms' spheres, in r²SCAN, %": {"Mo": 99, "Ge": 1}, "the relaxed cells, in PBEsol": {"density, g/cm³": 10.4, "the perfect crystal's density, g/cm³": 10.5, "swelling over the perfect crystal with as many sites, % by volume (unsure by 0.5 points or more)": -0.2, "the largest principal strain of any cell against the perfect crystal, at equal volumes, % (unsure by up to 2 points)": 0.1, "rms move of the atoms from their sites, Å": 0.02, "shortest and typical distance from an atom of the first element to the nearest of the second, Å": {"Ge–Ge": [2.86, 5.29], "Ge–Mo": [2.67, 2.72], "Mo–Mo": [2.65, 2.68]}}, "the first cell": {"vectors, Å": [[-3.117, -6.236, -12.476], [3.117, -12.475, 6.239], [-14.044, -1.562, 4.684]], "atoms, Å": [["Ge", -7.81, -10.92, -4.68], ["Ge", -9.36, -15.59, 0.0], ["Ge", -4.69, -10.91, 1.56], ["Ge", -12.48, -6.24, 3.13], ["Ge", -9.4, -3.17, 3.17], ["Ge", -7.75, -1.51, 1.52], ["Mo", -9.37, -18.72, -3.12], ["Mo", -7.79, -17.16, -4.69], ["Mo", -6.24, -15.59, -6.23], ["Mo", -6.23, -18.69, -3.11], ["Mo", -4.67, -17.15, -4.68], ["Mo", -3.12, -15.59, -6.24], ["Mo", -1.57, -14.03, -7.79], ["Mo", -1.55, -17.16, -4.68], ["Mo", -14.04, -14.04, -4.67], ["Mo", -12.48, -12.48, -6.22], ["Mo", -14.04, -17.16, -1.56], ["Mo", -12.49, -15.6, -3.12], ["Mo", -10.92, -14.04, -4.68], ["Mo", -9.38, -12.49, -6.25], ["Mo", -7.8, -10.91, -7.77], ["Mo", -6.25, -9.36, -9.35], ["Mo", -4.69, -7.81, -10.91], ["Mo", -12.48, -18.73, 0.01], ["Mo", -10.93, -17.17, -1.57], ["Mo", -9.37, -15.61, -3.09], ["Mo", -7.8, -14.03, -4.67], ["Mo", -6.23, -12.49, -6.24], ["Mo", -4.68, -10.92, -7.8], ["Mo", -3.12, -9.36, -9.35], ["Mo", -7.79, -17.17, -1.57], ["Mo", -6.25, -15.59, -3.12], ["Mo", -4.68, -14.04, -4.68], ["Mo", -3.11, -12.48, -6.23], ["Mo", -1.55, -10.91, -7.81], ["Mo", -4.69, -17.15, -1.56], ["Mo", -3.13, -15.59, -3.11], ["Mo", -1.55, -14.03, -4.67], ["Mo", 0.0, -15.59, -3.12], ["Mo", -15.61, -9.36, -6.22], ["Mo", -14.05, -7.8, -7.78], ["Mo", -14.03, -10.92, -4.67], ["Mo", -12.49, -9.34, -6.26], ["Mo", -10.91, -7.8, -7.8], ["Mo", -14.04, -14.04, -1.55], ["Mo", -12.48, -12.48, -3.11], ["Mo", -10.9, -10.92, -4.67], ["Mo", -9.39, -9.34, -6.25], ["Mo", -7.8, -7.79, -7.8], ["Mo", -6.24, -6.23, -9.35], ["Mo", -12.46, -15.6, 0.01], ["Mo", -10.93, -14.02, -1.57], ["Mo", -9.38, -12.49, -3.11], ["Mo", -6.24, -9.34, -6.25], ["Mo", -4.69, -7.8, -7.8], ["Mo", -3.11, -6.24, -9.36], ["Mo", -10.93, -17.18, 1.58], ["Mo", -7.79, -14.03, -1.56], ["Mo", -6.23, -12.49, -3.1], ["Mo", -4.71, -10.91, -4.66], ["Mo", -3.12, -9.36, -6.23], ["Mo", -1.56, -7.79, -7.79], ["Mo", -7.78, -17.17, 1.59], ["Mo", -6.27, -15.6, 0.0], ["Mo", -4.68, -14.04, -1.56], ["Mo", -3.12, -12.47, -3.11], ["Mo", -1.57, -10.91, -4.68], ["Mo", -3.13, -15.6, 0.01], ["Mo", -1.57, -14.03, -1.56], ["Mo", -0.01, -12.47, -3.12], ["Mo", 0.01, -15.59, 0.0], ["Mo", -14.04, -7.8, -4.68], ["Mo", -12.49, -6.22, -6.23], ["Mo", -14.04, -10.92, -1.56], ["Mo", -12.48, -9.37, -3.13], ["Mo", -10.92, -7.79, -4.68], ["Mo", -9.37, -6.24, -6.24], ["Mo", -12.49, -12.47, 0.01], ["Mo", -10.92, -10.91, -1.55], ["Mo", -9.38, -9.34, -3.1], ["Mo", -7.8, -7.82, -4.67], ["Mo", -6.26, -6.24, -6.23], ["Mo", -4.68, -4.68, -7.79], ["Mo", -12.49, -15.59, 3.14], ["Mo", -10.94, -14.02, 1.58], ["Mo", -9.37, -12.5, 0.01], ["Mo", -7.8, -10.92, -1.59], ["Mo", -6.23, -9.35, -3.1], ["Mo", -4.67, -7.79, -4.68], ["Mo", -3.13, -6.24, -6.24], ["Mo", -9.36, -15.59, 3.1], ["Mo", -7.79, -14.02, 1.58], ["Mo", -6.26, -12.49, -0.01], ["Mo", -4.68, -10.92, -1.52], ["Mo", -3.11, -9.36, -3.12], ["Mo", -1.56, -7.79, -4.67], ["Mo", -6.24, -15.59, 3.14], ["Mo", -4.68, -14.01, 1.57], ["Mo", -3.11, -12.49, -0.01], ["Mo", -1.55, -10.92, -1.56], ["Mo", -14.04, -10.92, 1.57], ["Mo", -1.55, -14.04, 1.56], ["Mo", 0.01, -12.47, -0.01], ["Mo", 1.56, -14.03, 1.57], ["Mo", -15.6, -6.24, -3.12], ["Mo", -14.04, -7.8, -1.57], ["Mo", -12.48, -6.25, -3.1], ["Mo", -12.48, -9.36, 0.0], ["Mo", -10.91, -7.79, -1.56], ["Mo", -9.37, -6.23, -3.12], ["Mo", -7.8, -4.68, -4.68], ["Mo", -12.48, -12.46, 3.12], ["Mo", -10.9, -10.91, 1.56], ["Mo", -9.37, -9.37, 0.0], ["Mo", -7.8, -7.8, -1.54], ["Mo", -6.25, -6.23, -3.11], ["Mo", -4.68, -4.68, -4.67], ["Mo", -10.91, -14.04, 4.69], ["Mo", -9.36, -12.47, 3.13], ["Mo", -7.78, -10.91, 1.55], ["Mo", -6.27, -9.33, -0.01], ["Mo", -4.68, -7.79, -1.57], ["Mo", -3.13, -6.24, -3.12], ["Mo", -1.56, -4.67, -4.69], ["Mo", -9.37, -15.59, 6.23], ["Mo", -7.8, -14.03, 4.68], ["Mo", -6.26, -12.49, 3.13], ["Mo", -3.11, -9.34, -0.01], ["Mo", -1.57, -7.81, -1.56], ["Mo", -4.67, -14.03, 4.7], ["Mo", -3.11, -12.49, 3.13], ["Mo", -1.59, -10.91, 1.56], ["Mo", 0.0, -9.35, 0.0], ["Mo", -1.55, -14.03, 4.67], ["Mo", 0.0, -12.48, 3.12], ["Mo", 1.55, -10.92, 1.56], ["Mo", -14.03, -4.68, -1.55], ["Mo", -14.06, -7.81, 1.55], ["Mo", -12.48, -6.23, 0.04], ["Mo", -10.91, -4.67, -1.56], ["Mo", -12.49, -9.34, 3.12], ["Mo", -10.9, -7.82, 1.55], ["Mo", -9.36, -6.25, -0.01], ["Mo", -7.8, -4.68, -1.56], ["Mo", -6.24, -3.12, -3.12], ["Mo", -10.92, -10.92, 4.68], ["Mo", -9.37, -9.34, 3.12], ["Mo", -7.8, -7.78, 1.57], ["Mo", -6.25, -6.23, 0.01], ["Mo", -4.68, -4.67, -1.55], ["Mo", -3.12, -3.12, -3.11], ["Mo", -10.91, -14.04, 7.8], ["Mo", -9.36, -12.48, 6.25], ["Mo", -7.8, -10.91, 4.69], ["Mo", -6.27, -9.34, 3.14], ["Mo", -4.68, -7.82, 1.56], ["Mo", -3.13, -6.23, 0.01], ["Mo", -1.54, -4.68, -1.56], ["Mo", -7.79, -14.03, 7.8], ["Mo", -6.25, -12.46, 6.22], ["Mo", -4.68, -10.9, 4.65], ["Mo", -3.11, -9.34, 3.14], ["Mo", -1.56, -7.79, 1.56], ["Mo", -0.02, -6.25, 0.02], ["Mo", -3.1, -12.44, 6.22], ["Mo", -1.55, -10.91, 4.69], ["Mo", 0.01, -9.36, 3.12], ["Mo", 0.0, -12.48, 6.24], ["Mo", 1.56, -10.92, 4.68], ["Mo", -14.06, -4.67, 1.55], ["Mo", -10.93, -4.68, 1.54], ["Mo", -9.37, -3.13, 0.01], ["Mo", -12.49, -9.36, 6.25], ["Mo", -10.9, -7.82, 4.7], ["Mo", -9.39, -6.22, 3.12], ["Mo", -7.8, -4.67, 1.56], ["Mo", -6.23, -3.12, -0.02], ["Mo", -10.91, -10.92, 7.8], ["Mo", -9.36, -9.36, 6.24], ["Mo", -7.8, -7.8, 4.69], ["Mo", -6.27, -6.23, 3.12], ["Mo", -4.68, -4.7, 1.58], ["Mo", -3.12, -3.12, 0.01], ["Mo", -1.55, -1.55, -1.56], ["Mo", -9.37, -12.49, 9.37], ["Mo", -7.79, -10.92, 7.8], ["Mo", -6.25, -9.35, 6.26], ["Mo", -4.69, -7.78, 4.68], ["Mo", -3.13, -6.23, 3.12], ["Mo", -1.57, -4.68, 1.56], ["Mo", -0.02, -3.11, 0.02], ["Mo", -1.57, -7.8, 4.68], ["Mo", -0.01, -6.24, 3.13], ["Mo", -12.46, -3.15, 3.13], ["Mo", -12.49, -6.24, 6.22], ["Mo", -10.94, -4.69, 4.73], ["Mo", -7.8, -4.7, 4.7], ["Mo", -6.25, -3.12, 3.12], ["Mo", -4.7, -1.56, 1.55], ["Mo", -14.04, -1.56, 4.68]]}, "run_times": ["relaxations with the learned potential PET-MAD, and not DFT, 4 runs (200 atoms): 15 to 41 s each on 4 vCPUs (AMD EPYC, Intel Xeon).", "PBEsol relaxation, in VASP, 8 runs (200 atoms): 250 to 2,197 s each on 32 vCPUs (AMD EPYC, Intel Xeon).", "r²SCAN single point with optical matrix elements, in VASP, 6 runs (200 atoms): 2,181 to 3,882 s each on 32 vCPUs (AMD EPYC, Intel Xeon).", "PBEsol single point with optical matrix elements, in VASP, 6 runs (200 atoms): 1,168 to 2,558 s each on 32 vCPUs (AMD EPYC).", "LDA single point with optical matrix elements, in VASP, 6 runs (200 atoms): 1,130 to 2,623 s each on 32 vCPUs (AMD EPYC)."]}